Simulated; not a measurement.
{"formula": "TbCo3Ga2", "space_group": "P6/mmm", "property": "Bader charges", "method": {"name": "r²SCAN, with Bader's analysis of the density", "program": "our DFT code", "known_error": "In our tests on ten compounds of lanthanides with 4f in the core, our DFT code's charge on the lanthanide was 0.03 to 0.08 e higher than VASP's, and no other element's differed by more."}, "notes": ["Sites are numbered by element in the order of the structure's list, and are given only where an element's atoms differ by 0.05 e or more.", "A Bader charge is not an oxidation state: in a salt it's usually smaller, and in an alloy it also counts how the atoms share the space.", "Our own script averages the atoms' charges, and gives any maximum of the density on a bond between two like atoms of a non-metal or metalloid to those atoms.", "Electrons between the atoms, as in an electride, count as an atom's unless the density has a maximum there.", "The remaining notes are on the crystal's structure and ground state.", "Tb is calculated as trivalent, with its 4f electrons held in the core, so their moment and levels are left out. Its PAW file is pslibrary's, regenerated with an added f projector that was set by agreement with VASP.", "r²SCAN puts the magnetic metals Cr, Fe and Co too low in energy beside many of their compounds, so one that has been made can seem unstable, most of all where that element is among its competing phases.", "r²SCAN can give a metal moments that are too large, or that the real one lacks, and can choose the wrong order."], "caution": "The crystal's structure or ground state is in some doubt; see the notes after the results.", "structure": {"cell": {"a": 8.773, "c": 3.991}, "sites": [["Tb", "1a", 0, 0, 0], ["Tb", "2d", "1/3", "2/3", 0.5], ["Co", "3f", 0.5, 0, 0], ["Co", "6l", 0.1852, 0.3704, 0], ["Ga", "6k", 0.3074, 0, 0.5]], "relaxed_in": "r²SCAN", "starting_structure": "a calculated one from the Materials Project"}, "values": {"mean_charges_e": {"Tb": 1.53, "Co": -0.41, "Ga": -0.14}, "charges_of_unlike_sites_e": {"Tb1": 1.45, "Tb2": 1.56, "Co1": -0.24, "Co2": -0.5}, "mean_basin_volumes_Å3": {"Tb": 16.4, "Co": 14.0, "Ga": 15.2}}, "ground_state": {"method": "r²SCAN", "program": "our DFT code", "energy_above_hull_meV_per_atom": 72, "magnetic_order_without_4f_moments": "antiferromagnetic"}, "notes_on_the_results": {"notes": ["The remaining notes are on the crystal's structure and ground state.", "Another structure of this formula, one from the Materials Project in space group P6/mmm too but with its atoms arranged differently, lies 19 meV per atom below the crystal."]}, "run_times": {"this_property": ["Our DFT code, r²SCAN single point with Bader charges (36 atoms, 252 k-points, spin-polarised): 2.0 min on 16 vCPUs (AMD EPYC)."]}}